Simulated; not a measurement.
{"formula": "VPdGa2", "space_group": "P4/mmm", "property": "optical response and colour of a metal", "method": {"name": "r²SCAN", "program": "dft", "known_error": "In our tests on 21 metals, its reflectance near 633 nm missed the measured one by 4 percentage points in the median, but by 19 to 28 in copper, TiN and AuAl₂, and in an earlier test by 38 in VN."}, "notes": ["The spectrum is that of independent particles, without local fields or spin–orbit coupling. The free electrons' damping isn't calculated, but taken as 0.1 eV. The transitions between bands are smeared by 0.1 eV, and their lifetimes, which would smooth peaks and dips, are left out.", "A reflectance is a flat surface's at normal incidence, and the colour is that of its mirror reflection in daylight. They and ε are means over polarisations. The film is free-standing and has that mean ε, and the sunlight is AM1.5G. The sphere is far smaller than the wavelength, and a value for a range is a mean over photon energy.", "These are the figures of the magnetic order that is given, and can change much with that order. The plasma energy and colour can be far off if the moments are false.", "The lowest plasmon is taken as the first energy at which ε₁ rises through zero with an ε₂ under 2, or under 5 if that zero is sharp. The strongest peak of energy loss can lie far higher. Over 8 eV ε₁ often grazes zero, so the plasmon can be many eV wide, and another zero could have counted. Its energy hasn't been tested against measurement.", "The remaining notes are on the crystal's structure and ground state.", "r²SCAN can give a metal moments that are too large, or that the real one lacks, and can choose the wrong order."], "values": {"unscreened_plasma_energy_of_free_electrons_eV": 2.98, "least_unscreened_plasma_energy_over_polarisations_eV": 2.71, "polarisation_of_plasmon_and_onset": "along c", "lowest_plasmon_eV": 16.29, "interband_onset_eV": null, "reflectance_percent": {"450 nm": 53, "550 nm": 54, "633 nm": 56, "650 nm": 56}, "permittivity_at_633_nm": {"ε1": 5.0, "ε2": 27}, "interband_ε2": {"0.5 eV": 31, "0.75 eV": 33, "1 eV": 34, "1.25 eV": 26, "1.5 eV": 28, "2 eV": 27, "3 eV": 15, "5 eV": 9.7}, "colour_CIELAB": {"L*": 79, "a*": 0, "b*": 2, "C*": 2}, "sunlight_absorbed_by_an_opaque_piece_percent": 45, "daylight_through_a_10_nm_film_percent": 18, "width_of_hyperbolic_range_eV": 0.0, "absorption_of_a_small_sphere_in_water_um2_per_um3": {"400 to 700 nm": 12, "700 to 1350 nm": 3.7}, "mean_interband_ε2_from_800_to_2500_nm": 31}, "structure": {"cell": {"a": 2.772, "c": 7.483}, "sites": [["V", "1a", 0, 0, 0], ["Pd", "1b", 0, 0, 0.5], ["Ga", "2h", 0.5, 0.5, 0.2558]], "relaxed_in": "r²SCAN", "starting_structure": "a calculated one from the Alexandria database"}, "ground_state": {"method": "r²SCAN", "program": "dft", "energy_above_hull_meV_per_atom": 72, "magnetic_order": "antiferromagnetic"}, "notes_on_the_results": {"notes": ["The free electrons' plasma energy is 2.98 eV (2.7 across c and 3.5 along c). The plasmon is given for light polarised along c, where the crystal conducts best. That polarisation's ε₁ first rises through zero at 0.48 eV, but with an ε₂ of 48 that is too damped to count as a plasmon. The lowest zero that is sharp, or has little loss, is the plasmon at 16.29 eV.", "Up to 8 eV, the mean ε₂ of the transitions between bands has local peaks of 38 at 0.9 eV and 30 at 1.7 eV. For light polarised along c, the ε₂ of the transitions between bands is already over 1 at 0.3 eV, the lowest energy that is looked at, so no onset is given. A clear window, in which it stays under 1 just above the plasmon, is looked for only where the plasmon lies under 5 eV.", "The absorption of a small sphere of it in water has no strong, clear peak between 0.5 and 5 eV, but rises to 52 μm² per μm³ by 5 eV. The sphere's plasmon needs ε₁ near −3.5 and a small ε₂.", "From 2.46 eV to 4.06 eV, ε₁ is negative for one polarisation and positive for another, and that is the widest of several such stretches. But to count as hyperbolic it has to be larger in size than ε₂ in both, and no such range is 0.05 eV wide. Within that stretch it comes nearest at 3.52 eV, where ε is 2.3 + 13i across c and −3.3 + 15i along c."]}, "run_times": {"this_property": ["r²SCAN single point with independent-particle optics (8 atoms, 810 k-points, 405-point k-mesh for the optics, 114 bands, k·p interpolation between the k-points, spin-polarised): 3.7 min on 4 vCPUs (Intel Xeon)."]}}